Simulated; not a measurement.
{"molecule": "nBuOH", "what": "How 1-butanol ionises, takes up an electron and breaks into ions, in the gas", "formula": "C4H10O", "smiles": "CCCCO", "about": "Each species is calculated as one molecule in vacuum, in its lowest form found. Molecules are chosen to fill series, and some have never been made.", "series": ["The ions of the hydroxyl compounds ROH, in the gas", "Ions by the loss of CH2OH from the hydroxyl compounds ROH, in the gas", "Ions by the loss of OH from the hydroxyl compounds ROH, in the gas", "Ions by the loss of H from the hydroxyl compounds ROH, in the gas"], "method": {"program": "PySCF 2.15.1, with density fitting. Our own code converges most of its orbitals, by direct minimisation, moves the atoms, and does some of its sums in a faster order.", "structures": "Relaxed in ωB97X-D3(BJ) and def2-TZVP (def2-SVP on C and H past 12 atoms), with core potentials beyond Kr, and with diffuse s and p functions for an anion. Differences of its forces gave the harmonic vibrations. Hirshfeld's charges and spins rest on spherical, spin-restricted Hartree–Fock atoms in their ground configurations, with fractional fillings.", "search": "A neutral's shapes, conformers and spins were searched with the learned potential OrbMol-v2, and then with DFT. Each ion was relaxed in its likely spins, first in def2-SVP, from the neutral's structure, from forms that the potential proposed and, with up to 8 atoms, from stretched and bent ones. It's the lowest form that any start reached, even if its bonds changed. Other isomers weren't searched for, and may lie lower. For nBuOH⁺, a low form with other bonds that the search had passed over was then tried in ωB97M-V. Whatever its spin, such a further form is given only if, with the shared terms, it's over 0.05 eV below the first in ωB97M-V, and below it in another functional too.", "energies": "Differences of single points on those structures, with all electrons and scalar relativity (X2C), in x2c-TZVPPall with diffuse s, p and d functions (on H, x2c-TZVPall with a diffuse s). Each electronic state is the lowest found in ωB97X-D3(BJ), and the other methods start from it. Open shells are unrestricted, and so is a singlet where that was found to lower it. The main method is ωB97M-V, whose VV10 term is added after convergence, and B2GP-PLYP is a double hybrid. Each species has the spin that is lowest in ωB97M-V, unless all three other functionals put another lower. PBE0, and r²SCAN more so, tend to spread a hole or an extra electron too widely, which makes such ions too stable. An anion counts only if it holds its electron, in ωB97M-V and at its own structure, since the energy of one that doesn't depends on the basis.", "CCSD(T)": "On BHandHLYP's determinant of the same state, in x2c-QZVPPall with diffuse s to f functions (on H, x2c-TZVPPall with diffuse s and p). The empty orbitals are cut to the natural ones with fillings over about 10⁻⁴, and MP2 adds the rest. The valence is correlated, with the outer core of groups 1 to 12 and the filled d shell of groups 13 and 14. It isn't extrapolated to a complete basis.", "shared_terms": "Every method's value includes the same spin–orbit shift, from two-component X2C with Boettger's screening, in a split-valence basis, with 30% exact and 70% non-collinear Slater exchange, whose spin part is scaled where a transition metal's spin would otherwise change. In tests that scaling itself lowered a state by up to 0.14 eV (2% of an ionisation energy), and which states had it isn't recorded. The shift can also miss much of a degenerate level's lowering, which matters most in small radicals of heavy metals. Adiabatic values and thresholds are for 0 K, with the same unscaled zero-point energies. Vertical ones have none. An affinity is positive where the anion lies below the neutral.", "neutrals_whose_search_was_refined_in_PBE0-D3(BJ)_in_dft": ["nPr", "nBu", "OH", "C2H5"]}, "checks_against_measurements": ["On 58 measured vertical ionisation energies of main-group molecules (all closed-shell, and mostly halides, hydrides and organics), ωB97M-V is off by a mean of 0.14 eV (1.3%), which passes the limit of 3% that was set beforehand, as do its trends. Its mean signed error is -0.7%, and its largest is 0.64 eV. Its differences between related molecules are 8% off, and 123 of the 123 that are clearly not zero have the right sign. The other methods' mean errors are PBE0-D3(BJ) 2.6% on 58, r²SCAN-D4 3.9% on 58, B2GP-PLYP-D3(BJ) 1.5% on 58, CCSD(T) 0.8% on 57.", "On 34 measured adiabatic ionisation energies of main-group molecules (mostly small hydrides, halides and alkyls, and none of Ga, In, Sn or Zn), ωB97M-V is off by a mean of 0.16 eV (1.6%), which passes the limit of 3% that was set beforehand, as do its trends. It had no case like this one, so this counts as unchecked.", "On 16 measured thresholds of dissociative ionisation (of halomethanes, three hydrides and three carbonyls), ωB97M-V is off by a mean of 0.25 eV (2.1%), which passes the limit of 3% that was set beforehand, as do its trends. Its mean signed error is -2.1%, and its largest is 0.86 eV. Its differences between related molecules are 8% off, and 20 of the 21 that are clearly not zero have the right sign. The other methods' mean errors are PBE0-D3(BJ) 0.8% on 16, r²SCAN-D4 2.1% on 16, B2GP-PLYP-D3(BJ) 4.0% on 16, CCSD(T) 1.0% on 14.", "Vertical affinities and the other thresholds have no check of their own."], "check_of_the_search": "120 of these molecules, of up to 25 atoms, were drawn at random and calculated again from other starts, with twice the search. Of 63 main-group ones, 59 kept their ionisation energies and adiabatic affinity within 0.05 eV (about 0.5% of an ionisation energy), and in 1 a value changed by over 0.2 eV or only one search found the ion. Of 57 with a transition metal, 54 kept their ionisation energies and adiabatic affinity within 0.05 eV (about 0.5% of an ionisation energy), and in none a value changed by over 0.2 eV or only one search found the ion.", "check_in_a_second_code": "Psi4 1.11 repeated ωB97M-V's single points for 56 small molecules drawn at random, from its own first guess and with no search for the electronic state. Of 99 adiabatic ionisation energies and affinities, 88 agree within 0.02 eV (about 0.2% of an ionisation energy, or 1% of an affinity), and 9 differ by over 0.1 eV. In 8 of those Psi4's total energies are the higher, as they would be if it stopped in a higher state. The median difference is 0.3 meV. ", "ionisation": {"vertical_ionisation_energy": {"eV": {"ωB97M-V": 10.39, "PBE0-D3(BJ)": 10.09, "r²SCAN-D4": 9.78, "B2GP-PLYP-D3(BJ)": 10.59, "CCSD(T)": 10.63}, "agreement": "They agree on its sign, and span 0.85 eV (8% of ωB97M-V's).", "of_which_eV": {"spin–orbit": 0.0}}, "adiabatic_ionisation_energy": {"the_ion_is": "rearranged", "eV": {"ωB97M-V": 9.41, "PBE0-D3(BJ)": 9.26, "r²SCAN-D4": 9.17, "B2GP-PLYP-D3(BJ)": 9.41, "CCSD(T)": 9.51}, "agreement": "They agree on its sign, and span 0.34 eV (4% of ωB97M-V's).", "of_which_eV": {"zero-point": -0.06, "spin–orbit": 0.0}}, "the_ion's_relaxation_from_the_neutral's_structure_in_ωB97M-V_eV": -0.92, "the_orbital_that_is_emptied_in_ωB97M-V": {"percent_on": {"O 2p": 59, "H 1s": 21, "C 2p": 18}, "rms_radius_Å": 1.6, "without_that_electron_it_is_a": "doublet"}, "notes": ["nBuOH⁺ has 1 stretched or broken C–H bond (2.01 Å) and 1 new O–H contact at a bonding distance (1.01 Å).", "A spectrum is unlikely to show the adiabatic value, since that form is so unlike the neutral, and a barrier may lie between them.", "In the search's def2-SVP, the lowest form with the neutral's bonds is a doublet 0.3 eV higher, which may not be a minimum."]}, "attachment": {"notes": ["At the neutral's structure, nBuOH⁻ isn't bound in these calculations, so no vertical affinity is given.", "No form of nBuOH⁻ was found that holds its electron and lies less than 1 eV above nBuOH, in ωB97X-D3(BJ) and without zero-point energy."]}, "breaking": {"a_threshold_is": "The least energy that an electron has to bring, for two parts at rest in their lowest forms. An ion can appear later than that, since no barrier or rate of breaking is calculated, and attachment happens only at the molecule's resonances, which aren't calculated either. A negative threshold means that the step gives out energy. To break a bond into neutrals or an ion pair, an electron usually has to excite the molecule first, which can take several eV more than the energy given. Only the breaks that are listed were calculated, and another, such as one within a ligand or the loss of H2 or HX, may need less.", "breaks": [{"parts": [{"species": "nPr", "name": "propyl radical", "spins": {"nPr": "doublet", "nPr⁺": "singlet", "nPr⁻": "singlet"}, "in_ωB97M-V_eV": {"adiabatic ionisation energy, to nPr⁺ (rearranged)": 7.09, "adiabatic electron affinity": -0.07}, "notes": ["nPr⁺ has 1 stretched or broken C–H bond (1.97 Å) and 1 new C–H contact at a bonding distance (1.12 Å).", "In the search's def2-SVP, the lowest form with the neutral's bonds is a singlet 0.4 eV higher, which may not be a minimum."]}, {"species": "CH2OH", "name": "hydroxymethyl radical", "spins": {"CH2OH": "doublet", "CH2OH⁺": "singlet", "CH2OH⁻": "singlet"}, "in_ωB97M-V_eV": {"adiabatic ionisation energy": 7.48, "adiabatic electron affinity": -0.22}}], "thresholds": [{"bond dissociation energy at 0 K": "nBuOH → nPr + CH2OH", "eV": {"ωB97M-V": 3.61, "PBE0-D3(BJ)": 3.48, "r²SCAN-D4": 3.25, "B2GP-PLYP-D3(BJ)": 3.52, "CCSD(T)": 3.65}, "agreement": "They agree on its sign, and span 0.40 eV (11% of ωB97M-V's).", "of_which_eV": {"zero-point": -0.32, "spin–orbit": 0.0}}, {"dissociative ionisation": "e⁻ + nBuOH → nPr⁺ (rearranged) + CH2OH + 2 e⁻", "eV": {"ωB97M-V": 10.7, "PBE0-D3(BJ)": 10.68, "r²SCAN-D4": 10.49, "B2GP-PLYP-D3(BJ)": 10.71, "CCSD(T)": 10.93}, "agreement": "They agree on its sign, and span 0.44 eV (4% of ωB97M-V's).", "of_which_eV": {"zero-point": -0.32, "spin–orbit": 0.0}, "dissociation_energy_of_nBuOH⁺_into_these_in_ωB97M-V_eV": 1.29}, {"dissociative ionisation": "e⁻ + nBuOH → nPr + CH2OH⁺ + 2 e⁻", "eV": {"ωB97M-V": 11.09, "PBE0-D3(BJ)": 11.13, "r²SCAN-D4": 10.98, "B2GP-PLYP-D3(BJ)": 11.04, "CCSD(T)": 11.15}, "agreement": "They agree on its sign, and span 0.17 eV (2% of ωB97M-V's).", "of_which_eV": {"zero-point": -0.23, "spin–orbit": 0.0}, "dissociation_energy_of_nBuOH⁺_into_these_in_ωB97M-V_eV": 1.68}, {"dissociative attachment": "e⁻ + nBuOH → nPr⁻ + CH2OH", "eV": {"ωB97M-V": 3.69, "PBE0-D3(BJ)": 3.66, "r²SCAN-D4": 3.46, "B2GP-PLYP-D3(BJ)": 3.66, "CCSD(T)": 3.67}, "agreement": "They agree on its sign, and span 0.23 eV (6% of ωB97M-V's).", "of_which_eV": {"zero-point": -0.37, "spin–orbit": 0.0}}, {"dissociative attachment": "e⁻ + nBuOH → nPr + CH2OH⁻", "eV": {"ωB97M-V": 3.83, "PBE0-D3(BJ)": 3.88, "r²SCAN-D4": 3.67, "B2GP-PLYP-D3(BJ)": 3.84, "CCSD(T)": 3.84}, "agreement": "They agree on its sign, and span 0.21 eV (5% of ωB97M-V's).", "of_which_eV": {"zero-point": -0.37, "spin–orbit": 0.0}}, {"ion pair": "e⁻ + nBuOH → nPr⁺ (rearranged) + CH2OH⁻ + e⁻", "eV": {"ωB97M-V": 10.92, "PBE0-D3(BJ)": 11.08, "r²SCAN-D4": 10.92, "B2GP-PLYP-D3(BJ)": 11.03, "CCSD(T)": 11.12}, "agreement": "They agree on its sign, and span 0.20 eV (2% of ωB97M-V's).", "of_which_eV": {"zero-point": -0.36, "spin–orbit": 0.0}}]}, {"parts": [{"species": "nBu", "name": "butyl radical", "spins": {"nBu": "doublet", "nBu⁺": "singlet", "nBu⁻": "singlet"}, "in_ωB97M-V_eV": {"adiabatic ionisation energy, to nBu⁺ (rearranged)": 6.95, "adiabatic electron affinity": -0.03}, "notes": ["nBu⁺ has 1 stretched or broken C–H bond (2.02 Å) and 1 new C–H contact at a bonding distance (1.11 Å)."]}, {"species": "OH", "name": "hydroxyl radical", "spins": {"OH": "doublet", "OH⁺": "triplet", "OH⁻": "singlet"}, "in_ωB97M-V_eV": {"adiabatic ionisation energy": 12.98, "adiabatic electron affinity": 1.7}}], "thresholds": [{"bond dissociation energy at 0 K": "nBuOH → nBu + OH", "eV": {"ωB97M-V": 3.97, "PBE0-D3(BJ)": 3.84, "r²SCAN-D4": 3.68, "B2GP-PLYP-D3(BJ)": 3.88, "CCSD(T)": 3.97}, "agreement": "They agree on its sign, and span 0.29 eV (7% of ωB97M-V's).", "of_which_eV": {"zero-point": -0.33, "spin–orbit": 0.0}}, {"dissociative ionisation": "e⁻ + nBuOH → nBu⁺ (rearranged) + OH + 2 e⁻", "eV": {"ωB97M-V": 10.92, "PBE0-D3(BJ)": 10.88, "r²SCAN-D4": 10.78, "B2GP-PLYP-D3(BJ)": 10.93, "CCSD(T)": 11.1}, "agreement": "They agree on its sign, and span 0.32 eV (3% of ωB97M-V's).", "of_which_eV": {"zero-point": -0.33, "spin–orbit": 0.0}, "dissociation_energy_of_nBuOH⁺_into_these_in_ωB97M-V_eV": 1.51}, {"dissociative ionisation": "e⁻ + nBuOH → nBu + OH⁺ + 2 e⁻", "eV": {"ωB97M-V": 16.95, "PBE0-D3(BJ)": 16.8, "r²SCAN-D4": 16.68, "B2GP-PLYP-D3(BJ)": 16.81, "CCSD(T)": 16.89}, "agreement": "They agree on its sign, and span 0.27 eV (2% of ωB97M-V's).", "of_which_eV": {"zero-point": -0.37, "spin–orbit": 0.0}, "dissociation_energy_of_nBuOH⁺_into_these_in_ωB97M-V_eV": 7.54}, {"dissociative attachment": "e⁻ + nBuOH → nBu⁻ + OH", "eV": {"ωB97M-V": 4.0, "PBE0-D3(BJ)": 4.01, "r²SCAN-D4": 3.87, "B2GP-PLYP-D3(BJ)": 3.99, "CCSD(T)": 3.96}, "agreement": "They agree on its sign, and span 0.14 eV (3% of ωB97M-V's).", "of_which_eV": {"zero-point": -0.36, "spin–orbit": 0.0}}, {"dissociative attachment": "e⁻ + nBuOH → nBu + OH⁻", "eV": {"ωB97M-V": 2.27, "PBE0-D3(BJ)": 2.27, "r²SCAN-D4": 2.07, "B2GP-PLYP-D3(BJ)": 2.14, "CCSD(T)": 2.19}, "agreement": "They agree on its sign, and span 0.20 eV (9% of ωB97M-V's).", "of_which_eV": {"zero-point": -0.33, "spin–orbit": 0.0}}, {"ion pair": "e⁻ + nBuOH → nBu⁺ (rearranged) + OH⁻ + e⁻", "eV": {"ωB97M-V": 9.22, "PBE0-D3(BJ)": 9.31, "r²SCAN-D4": 9.17, "B2GP-PLYP-D3(BJ)": 9.19, "CCSD(T)": 9.32}, "agreement": "They agree on its sign, and span 0.15 eV (2% of ωB97M-V's).", "of_which_eV": {"zero-point": -0.33, "spin–orbit": 0.0}}]}, {"parts": [{"species": "CH3CH2CH2CH2O", "spins": {"CH3CH2CH2CH2O": "doublet", "CH3CH2CH2CH2O⁺": "singlet", "CH3CH2CH2CH2O⁻": "singlet"}, "in_ωB97M-V_eV": {"adiabatic ionisation energy, to CH3CH2CH2CH2O⁺ (rearranged)": 6.03, "adiabatic electron affinity": 1.65}, "notes": ["CH3CH2CH2CH2O⁺ has 1 stretched or broken C–H bond (1.88 Å) and 1 new O–H contact at a bonding distance (0.98 Å).", "In the search's def2-SVP, the lowest form with the neutral's bonds is a triplet 3.8 eV higher, which may not be a minimum."]}, {"species": "H", "name": "hydrogen atom", "spins": {"H": "doublet", "H⁺": "singlet", "H⁻": "singlet"}, "in_ωB97M-V_eV": {"adiabatic ionisation energy": 13.45, "adiabatic electron affinity": 0.76}}], "thresholds": [{"bond dissociation energy at 0 K": "nBuOH → CH3CH2CH2CH2O + H", "eV": {"ωB97M-V": 4.32, "PBE0-D3(BJ)": 4.17, "r²SCAN-D4": 4.12, "B2GP-PLYP-D3(BJ)": 4.31, "CCSD(T)": 4.43}, "agreement": "They agree on its sign, and span 0.31 eV (7% of ωB97M-V's).", "of_which_eV": {"zero-point": -0.42, "spin–orbit": 0.0}}, {"dissociative ionisation": "e⁻ + nBuOH → CH3CH2CH2CH2O⁺ (rearranged) + H + 2 e⁻", "eV": {"ωB97M-V": 10.36, "PBE0-D3(BJ)": 10.3, "r²SCAN-D4": 10.3, "B2GP-PLYP-D3(BJ)": 10.36, "CCSD(T)": 10.5}, "agreement": "They agree on its sign, and span 0.20 eV (2% of ωB97M-V's).", "of_which_eV": {"zero-point": -0.32, "spin–orbit": 0.0}, "dissociation_energy_of_nBuOH⁺_into_these_in_ωB97M-V_eV": 0.95}, {"dissociative ionisation": "e⁻ + nBuOH → CH3CH2CH2CH2O + H⁺ + 2 e⁻", "eV": {"ωB97M-V": 17.78, "PBE0-D3(BJ)": 17.8, "r²SCAN-D4": 17.73, "B2GP-PLYP-D3(BJ)": 17.89, "CCSD(T)": 18.03}, "agreement": "They agree on its sign, and span 0.30 eV (2% of ωB97M-V's).", "of_which_eV": {"zero-point": -0.42, "spin–orbit": 0.0}, "dissociation_energy_of_nBuOH⁺_into_these_in_ωB97M-V_eV": 8.37}, {"dissociative attachment": "e⁻ + nBuOH → CH3CH2CH2CH2O⁻ + H", "eV": {"ωB97M-V": 2.68, "PBE0-D3(BJ)": 2.61, "r²SCAN-D4": 2.52, "B2GP-PLYP-D3(BJ)": 2.61, "CCSD(T)": 2.67}, "agreement": "They agree on its sign, and span 0.16 eV (6% of ωB97M-V's).", "of_which_eV": {"zero-point": -0.43, "spin–orbit": 0.0}}, {"dissociative attachment": "e⁻ + nBuOH → CH3CH2CH2CH2O + H⁻", "eV": {"ωB97M-V": 3.56, "PBE0-D3(BJ)": 3.58, "r²SCAN-D4": 3.44, "B2GP-PLYP-D3(BJ)": 3.8, "CCSD(T)": 3.71}, "agreement": "They agree on its sign, and span 0.36 eV (10% of ωB97M-V's).", "of_which_eV": {"zero-point": -0.42, "spin–orbit": 0.0}}, {"ion pair": "e⁻ + nBuOH → CH3CH2CH2CH2O⁺ (rearranged) + H⁻ + e⁻", "eV": {"ωB97M-V": 9.6, "PBE0-D3(BJ)": 9.72, "r²SCAN-D4": 9.62, "B2GP-PLYP-D3(BJ)": 9.85, "CCSD(T)": 9.78}, "agreement": "They agree on its sign, and span 0.25 eV (3% of ωB97M-V's).", "of_which_eV": {"zero-point": -0.32, "spin–orbit": 0.0}}]}, {"parts": [{"species": "CH3CH2CH2CHOH", "spins": {"CH3CH2CH2CHOH": "doublet", "CH3CH2CH2CHOH⁺": "singlet", "CH3CH2CH2CHOH⁻": "singlet"}, "in_ωB97M-V_eV": {"adiabatic ionisation energy": 6.37, "adiabatic electron affinity": -0.11}}, {"species": "H", "name": "hydrogen atom", "spins": {"H": "doublet", "H⁺": "singlet", "H⁻": "singlet"}, "in_ωB97M-V_eV": {"adiabatic ionisation energy": 13.45, "adiabatic electron affinity": 0.76}}], "thresholds": [{"bond dissociation energy at 0 K": "nBuOH → CH3CH2CH2CHOH + H", "eV": {"ωB97M-V": 3.99, "PBE0-D3(BJ)": 3.82, "r²SCAN-D4": 3.77, "B2GP-PLYP-D3(BJ)": 3.92, "CCSD(T)": 4.03}, "agreement": "They agree on its sign, and span 0.26 eV (7% of ωB97M-V's).", "of_which_eV": {"zero-point": -0.38, "spin–orbit": 0.0}}, {"dissociative ionisation": "e⁻ + nBuOH → CH3CH2CH2CHOH⁺ + H + 2 e⁻", "eV": {"ωB97M-V": 10.36, "PBE0-D3(BJ)": 10.3, "r²SCAN-D4": 10.3, "B2GP-PLYP-D3(BJ)": 10.36, "CCSD(T)": 10.5}, "agreement": "They agree on its sign, and span 0.20 eV (2% of ωB97M-V's).", "of_which_eV": {"zero-point": -0.32, "spin–orbit": 0.0}, "dissociation_energy_of_nBuOH⁺_into_these_in_ωB97M-V_eV": 0.95}, {"dissociative ionisation": "e⁻ + nBuOH → CH3CH2CH2CHOH + H⁺ + 2 e⁻", "eV": {"ωB97M-V": 17.44, "PBE0-D3(BJ)": 17.46, "r²SCAN-D4": 17.37, "B2GP-PLYP-D3(BJ)": 17.5, "CCSD(T)": 17.63}, "agreement": "They agree on its sign, and span 0.26 eV (1% of ωB97M-V's).", "of_which_eV": {"zero-point": -0.38, "spin–orbit": 0.0}, "dissociation_energy_of_nBuOH⁺_into_these_in_ωB97M-V_eV": 8.03}, {"dissociative attachment": "e⁻ + nBuOH → CH3CH2CH2CHOH⁻ + H", "eV": {"ωB97M-V": 4.1, "PBE0-D3(BJ)": 4.13, "r²SCAN-D4": 4.06, "B2GP-PLYP-D3(BJ)": 4.12, "CCSD(T)": 4.09}, "agreement": "They agree on its sign, and span 0.07 eV (2% of ωB97M-V's).", "of_which_eV": {"zero-point": -0.44, "spin–orbit": 0.0}}, {"dissociative attachment": "e⁻ + nBuOH → CH3CH2CH2CHOH + H⁻", "eV": {"ωB97M-V": 3.23, "PBE0-D3(BJ)": 3.24, "r²SCAN-D4": 3.09, "B2GP-PLYP-D3(BJ)": 3.41, "CCSD(T)": 3.31}, "agreement": "They agree on its sign, and span 0.32 eV (10% of ωB97M-V's).", "of_which_eV": {"zero-point": -0.38, "spin–orbit": 0.0}}, {"ion pair": "e⁻ + nBuOH → CH3CH2CH2CHOH⁺ + H⁻ + e⁻", "eV": {"ωB97M-V": 9.6, "PBE0-D3(BJ)": 9.72, "r²SCAN-D4": 9.62, "B2GP-PLYP-D3(BJ)": 9.85, "CCSD(T)": 9.78}, "agreement": "They agree on its sign, and span 0.25 eV (3% of ωB97M-V's).", "of_which_eV": {"zero-point": -0.32, "spin–orbit": 0.0}}]}, {"parts": [{"species": "CH2CH2OH", "spins": {"CH2CH2OH": "doublet", "CH2CH2OH⁺": "singlet", "CH2CH2OH⁻": "singlet"}, "in_ωB97M-V_eV": {"adiabatic ionisation energy, to CH2CH2OH⁺ (rearranged)": 6.29, "adiabatic electron affinity": 0.64}, "notes": ["CH2CH2OH⁺ has 1 stretched or broken C–H bond (2.07 Å) and 1 new C–H contact at a bonding distance (1.10 Å).", "In the search's def2-SVP, the lowest form with the neutral's bonds is a triplet 4.2 eV higher, which may not be a minimum."]}, {"species": "C2H5", "name": "ethyl radical", "spins": {"C2H5": "doublet", "C2H5⁺": "singlet", "C2H5⁻": "singlet"}, "in_ωB97M-V_eV": {"adiabatic ionisation energy": 7.99, "adiabatic electron affinity": -0.24}}], "thresholds": [{"bond dissociation energy at 0 K": "nBuOH → CH2CH2OH + C2H5", "eV": {"ωB97M-V": 3.73, "PBE0-D3(BJ)": 3.59, "r²SCAN-D4": 3.32, "B2GP-PLYP-D3(BJ)": 3.63, "CCSD(T)": 3.75}, "agreement": "They agree on its sign, and span 0.43 eV (12% of ωB97M-V's).", "of_which_eV": {"zero-point": -0.35, "spin–orbit": 0.0}}, {"dissociative ionisation": "e⁻ + nBuOH → CH2CH2OH⁺ (rearranged) + C2H5 + 2 e⁻", "eV": {"ωB97M-V": 10.02, "PBE0-D3(BJ)": 9.99, "r²SCAN-D4": 9.79, "B2GP-PLYP-D3(BJ)": 9.99, "CCSD(T)": 10.16}, "agreement": "They agree on its sign, and span 0.37 eV (4% of ωB97M-V's).", "of_which_eV": {"zero-point": -0.26, "spin–orbit": 0.0}, "dissociation_energy_of_nBuOH⁺_into_these_in_ωB97M-V_eV": 0.61}, {"dissociative ionisation": "e⁻ + nBuOH → CH2CH2OH + C2H5⁺ + 2 e⁻", "eV": {"ωB97M-V": 11.73, "PBE0-D3(BJ)": 11.75, "r²SCAN-D4": 11.61, "B2GP-PLYP-D3(BJ)": 11.72, "CCSD(T)": 11.84}, "agreement": "They agree on its sign, and span 0.23 eV (2% of ωB97M-V's).", "of_which_eV": {"zero-point": -0.31, "spin–orbit": 0.0}, "dissociation_energy_of_nBuOH⁺_into_these_in_ωB97M-V_eV": 2.32}, {"dissociative attachment": "e⁻ + nBuOH → CH2CH2OH⁻ + C2H5", "eV": {"ωB97M-V": 3.09, "PBE0-D3(BJ)": 3.09, "r²SCAN-D4": 2.87, "B2GP-PLYP-D3(BJ)": 3.06, "CCSD(T)": 3.1}, "agreement": "They agree on its sign, and span 0.23 eV (7% of ωB97M-V's).", "of_which_eV": {"zero-point": -0.38, "spin–orbit": 0.0}}, {"dissociative attachment": "e⁻ + nBuOH → CH2CH2OH + C2H5⁻", "eV": {"ωB97M-V": 3.98, "PBE0-D3(BJ)": 3.97, "r²SCAN-D4": 3.76, "B2GP-PLYP-D3(BJ)": 3.97, "CCSD(T)": 3.97}, "agreement": "They agree on its sign, and span 0.22 eV (6% of ωB97M-V's).", "of_which_eV": {"zero-point": -0.39, "spin–orbit": 0.0}}, {"ion pair": "e⁻ + nBuOH → CH2CH2OH⁺ (rearranged) + C2H5⁻ + e⁻", "eV": {"ωB97M-V": 10.26, "PBE0-D3(BJ)": 10.38, "r²SCAN-D4": 10.23, "B2GP-PLYP-D3(BJ)": 10.33, "CCSD(T)": 10.39}, "agreement": "They agree on its sign, and span 0.16 eV (2% of ωB97M-V's).", "of_which_eV": {"zero-point": -0.3, "spin–orbit": 0.0}}]}], "notes": ["In ωB97M-V the lowest dissociative ionisation here is e⁻ + nBuOH → CH2CH2OH⁺ (rearranged) + C2H5 + 2 e⁻, at 10.02 eV. It's the lowest in the other methods too.", "Of the thresholds given, the lowest whose ion keeps its own bonds is e⁻ + nBuOH → CH3CH2CH2CHOH⁺ + H + 2 e⁻, at 10.36 eV.", "In ωB97M-V the lowest dissociative attachment here is e⁻ + nBuOH → nBu + OH⁻, at 2.27 eV. It's the lowest in the other methods too."]}, "structures": [{"species": "nBuOH", "spin": "singlet", "starts_relaxed": {"by the learned potential": 36, "by DFT": 3}, "in_ωB97X-D3(BJ)": {"parts": [{"part": "CH3", "count": 1, "distances_Å": {"C–H": [1.101, 1.103, 1.103]}, "Hirshfeld_charge_e": 0.0}, {"part": "CH2", "count": 2, "distances_Å": {"C–C": 1.527, "C–H": [1.102, 1.105]}, "Hirshfeld_charge_e": 0.0}, {"part": "CH2", "count": 1, "distances_Å": {"C–C": 1.52, "C–H": [1.107, 1.108]}, "Hirshfeld_charge_e": 0.07}, {"part": "OH", "count": 1, "distances_Å": {"C–O": 1.425, "O–H": 0.963}, "Hirshfeld_charge_e": -0.08}], "zero_point_energy_eV": 3.759, "atoms_Å": "C 0.000 0.000 0.000; C 1.411 0.540 -0.228; C 2.496 -0.397 0.303; C 3.910 0.112 0.073; O 4.149 0.177 -1.330; H -0.139 -0.970 -0.506; H -0.765 0.692 -0.387; H -0.201 -0.155 1.073; H 1.516 1.526 0.260; H 1.580 0.710 -1.304; H 2.357 -0.555 1.387; H 2.399 -1.389 -0.174; H 4.636 -0.567 0.560; H 4.027 1.113 0.535; H 5.032 0.532 -1.474"}}, {"species": "nBuOH⁺", "spin": "doublet", "⟨S²⟩_in_ωB97M-V": 0.75, "starts_relaxed": {"by the learned potential": 60, "by DFT": 4}, "in_ωB97X-D3(BJ)": {"parts": [{"part": "CH3", "count": 1, "distances_Å": {"C–H": [1.1, 1.102, 1.109]}, "Hirshfeld_charge_e": 0.11, "Hirshfeld_spin": 0.13}, {"part": "CH2", "count": 1, "distances_Å": {"C–C": 1.487, "C–H": [1.101, 2.014]}, "Hirshfeld_charge_e": 0.26, "Hirshfeld_spin": 0.71}, {"part": "CH2", "count": 1, "distances_Å": {"C–C": 1.506, "C–H": [1.102, 1.108]}, "Hirshfeld_charge_e": 0.1, "Hirshfeld_spin": 0.09}, {"part": "CH2", "count": 1, "distances_Å": {"C–C": 1.517, "C–H": [1.096, 1.099]}, "Hirshfeld_charge_e": 0.26, "Hirshfeld_spin": 0.02}, {"part": "OH", "count": 1, "distances_Å": {"C–O": 1.518, "O–H": 0.977}, "Hirshfeld_charge_e": 0.28, "Hirshfeld_spin": 0.05}], "zero_point_energy_eV": 3.695, "atoms_Å": "C 0.000 0.000 0.000; C 1.352 0.582 0.213; C 2.442 -0.197 0.903; C 3.805 0.205 0.372; O 3.636 0.138 -1.136; H 0.043 -1.058 -0.305; H -0.579 0.570 -0.741; H -0.578 0.037 0.946; H 1.440 1.680 0.234; H 2.680 0.417 -1.292; H 2.443 -0.003 1.993; H 2.291 -1.281 0.776; H 4.619 -0.494 0.597; H 4.082 1.241 0.608; H 4.257 0.688 -1.651"}}], "run_times": ["search over shapes, conformers and spins, with the learned potential OrbMol-v2, 5 runs (5 to 15 atoms): 15 to 39 s each on 4 vCPUs (AMD EPYC).", "ωB97X-D3(BJ) relaxations of a neutral species, with its vibrations, and its single points in four functionals and with spin–orbit coupling, and its ions at that structure, its Hartree–Fock orbitals and its dipole in small fields, in PySCF, 10 runs (1 to 15 atoms): 6 to 853 s each on 4 vCPUs (AMD EPYC).", "CCSD(T) in a quadruple-zeta basis, in PySCF, 17 runs (13 to 15 atoms): 53 to 1,635 s each on 8 vCPUs (AMD EPYC, Intel Xeon).", "search over the ions' shapes, conformers and spins, with the learned potential OrbMol-v2, 8 runs (5 to 15 atoms): 27 to 187 s each on 4 vCPUs (AMD EPYC).", "ωB97X-D3(BJ) relaxations of a cation, with its vibrations, and its single points in four functionals and with spin–orbit coupling, in PySCF, 10 runs (1 to 15 atoms): 4 to 515 s each on 4 vCPUs (AMD EPYC, Intel Xeon).", "ωB97X-D3(BJ) relaxations of an anion, in PySCF (15 atoms): 140 s on 4 vCPUs (Intel Xeon).", "ωB97X-D3(BJ) relaxations of a cation, with a single point in ωB97M-V, in PySCF (15 atoms): 75 s on 4 vCPUs (AMD EPYC).", "CCSD(T) in a quadruple-zeta basis, in PySCF, 18 runs (1 to 10 atoms): 4 to 177 s each on 4 vCPUs (AMD EPYC, Intel Xeon).", "ωB97X-D3(BJ) relaxations of an anion, with its vibrations, and its single points in four functionals and with spin–orbit coupling, in PySCF, 9 runs (1 to 14 atoms): 4 to 620 s each on 4 vCPUs (AMD EPYC, Intel Xeon)."]}